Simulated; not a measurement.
{"formula": "Ba3WN4", "space_group": "Pbca", "property": "vacancy", "of": {"defect": "N vacancy", "site": ["N", "8c", 0.0731, 0.0161, 0.3472], "charge": 0}, "method": {"name": "r²SCAN supercell, relaxed in a fixed cell", "program": "dft", "known_error": "In 25 pure metals the vacancy's energy was 0.3 eV from the measured one on average and up to 1.1 eV off, and five vacancies other than O's in compounds with a gap were 0.2 to 1.1 eV too low; no alloy or metallic compound was checked, and of magnetic compounds only two oxides, whose O vacancies were 0.3 and 0.9 eV too high."}, "notes": ["It is in a supercell of 64 atoms that repeats every 10.4 Å.", "In the compound the chemical potential of N is at most its element's, and wherever it is lower, the vacancy costs less by as much.", "Only the neutral defect was calculated, though in a crystal with a gap a charged one may cost less.", "An element's sites are numbered in the order in which the structure lists them.", "The values leave out spin–orbit coupling.", "The remaining notes are on the crystal's structure and ground state.", "The gap in r²SCAN is typically 20 to 30% too narrow, by our tests."], "values": {"formation_energy_with_its_atom_put_in_its_element_eV": 3.12, "the_same_with_no_atom_moved_eV": 3.8, "element_as": "N₂ molecules", "change_of_net_moment_muB": 1.0}, "structure": {"cell": {"a": 10.433, "b": 12.2, "c": 10.902}, "sites": [["Ba", "8c", 0.0319, 0.1051, 0.1249], ["Ba", "8c", 0.1251, 0.6432, 0.0294], ["Ba", "8c", 0.1994, 0.1196, 0.7216], ["W", "8c", 0.1982, 0.1142, 0.4038], ["N", "8c", 0.0731, 0.0161, 0.3472], ["N", "8c", 0.1207, 0.2192, 0.5034], ["N", "8c", 0.1894, 0.5368, 0.506], ["N", "8c", 0.2111, 0.6779, 0.2727]], "relaxed_in": "r²SCAN", "starting_structure": "a calculated one from the Materials Project"}, "ground_state": {"method": "r²SCAN", "program": "dft", "energy_above_hull_meV_per_atom": 0, "magnetic_order": "none"}, "notes_on_the_results": {"notes": ["Of the sites that DFT relaxed, the cheapest is N1.", "Relaxing moves the nearest atom, W, by 0.26 Å outwards.", "The crystal's gap in r²SCAN is 2.26 eV, and the vacancy leaves 2.0 electrons in it, about 0.4 eV above the valence band, and 1.0 electrons in it, about 1.8 eV above the valence band.", "A learned potential (PET-OMat) gave DFT its first guesses, and found no other low minimum by pushing the atoms around this vacancy. Also relaxed: N2, 0.10 eV higher (its largest move is N's 0.35 Å and its highest filled level lies about 2.0 eV above the valence band); N3, 0.15 eV higher (its largest move is N's 0.38 Å and its highest filled level lies about 1.9 eV above the valence band); N4, 0.27 eV higher (its largest move is N's 0.20 Å and its highest filled level lies about 2.0 eV above the valence band)."]}, "run_times": {"this_property": ["The learned potential PET-OMat, relaxations of a supercell with a vacancy (63 atoms, 4 defect positions): 63 s on 16 vCPUs (Intel Xeon).", "r²SCAN relaxation in a fixed cell, 13 runs (4 k-points): from 24 s (63 atoms, 6 steps) to 1.7 min (63 atoms, spin-polarised, 7 steps) on 16 vCPUs (Intel Xeon), summing to 13 min.", "r²SCAN single point, 20 runs: from 24 s (63 atoms, 4 k-points, spin-polarised) to 4.2 min (63 atoms, 3×3×3 k-mesh, spin-polarised) on 16 vCPUs (Intel Xeon), summing to 22 min.", "Together these used 9.6 vCPU-hours.", "Its runs, timed or not, include those on the perfect crystal, but not any shared ones behind its element's energy."]}}